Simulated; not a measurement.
{"material": "CaZr₀.₅Hf₀.₅O₃/LaSc₀.₅In₀.₅O₃ on LaSc₀.₅In₀.₅O₃(001)", "family": "junctions of perovskite oxides", "design": {"substrate": "LaSc0.5In0.5O3", "face": "001", "first": "CaZr0.5Hf0.5O3", "second": "LaSc0.5In0.5O3"}, "junction": "CaZr₀.₅Hf₀.₅O₃/LaSc₀.₅In₀.₅O₃ on LaSc₀.₅In₀.₅O₃(001)", "structure": "perovskite", "substrate": "LaSc₀.₅In₀.₅O₃", "face": "(001)", "method": {"program": "dft", "version": "0.2.0 for most permittivities and relaxations of superlattices", "settings": "PAW at 520 eV. Each layer is relaxed in r²SCAN as a strained bulk crystal. Its band edges are those of a dielectric-dependent hybrid, which is PBE0 with its share of exact exchange set once to the inverse of the layer's electronic permittivity in r²SCAN. r²SCAN adds the shifts from a finer k-mesh and from spin–orbit coupling. The potentials at the atoms of an r²SCAN superlattice line up the two layers, whose middles are held while the interfaces relax, and the barriers are the mean of its two interfaces'."}, "check_against_measurements": {"summary": "The barrier for holes was compared with five measured junctions (Schafranek et al., 2011; Treske et al., 2015; Baniecki et al., 2017; Kim et al., 2019; Hoffmann et al., 2026), which are too few for a verdict. Two of the five are photoemission values that their authors think 0.3 and 0.4 eV too small, and two more junctions were left out since laboratories disagree. Its mean error was 0.58 eV in a value, more than the measured values' mean size of 0.34 eV, and 0.43 eV in a change between two junctions, which beats predicting no change (0.73 eV) only through one of the five. Two barriers calculated as 1.1 eV were measured as 0.16 and 0.30 eV, and one calculated as −0.54 eV as 0.15 eV. HSE06, which hadn't been chosen beforehand, did better on the same five, with 0.37 eV in a value and 0.16 eV in a change. The barrier for electrons did worse than predicting no change, with a mean error of 1.2 eV on six junctions, whose values were derived from valence offsets and gaps, or from tunnelling fits that their authors call underestimates (Kim et al., 2017 and 2019; Cho et al., 2021). Alloys and the gaps are unchecked.", "properties": {"barrier for holes": {"bar": "missed, with too few cases, an error in a change of 0.43 eV, against a bar of 0.35 and 0.73 for predicting no change, and an error in a value of 0.58 eV, against a bar of 0.17", "least_change_taken_as_resolved": "0.75 eV"}}, "failed": {"barrier for electrons": "an error in a change of 0.83 eV, against a bar of 0.13 and 0.27 for predicting no change"}}, "warnings": "An alloy is one small ordered cell, the interfaces are undoped, and the atoms don't vibrate. Whether a layer could be grown, or would relax its strain, separate or take another structure, is untested. Each bulk layer keeps a centre of inversion, so a ferroelectric is calculated unpolarised. The superlattice's free planes can polarise. In five junctions with a titanate, barring their moves in the plane changed the r²SCAN line-up by up to 0.05 eV. Relaxed in the DFT code's r²SCAN, eleven alloys' lattice constants lay from 0.1% below to 0.8% above the interpolated ones, so an alloy's strains can be out by that much. Two B cations in equal amounts are in rock-salt order, whose gap may be far from a random alloy's. The layers share an AO plane at one interface and a BO₂ plane at the other, and the barriers are the mean of the two. Those planes leave no charge even where the cations' valences differ, so any electron gas is left out.", "definitions": "The barrier for electrons is the second layer's conduction edge less the first's, and that for holes is the first's valence edge less the second's. Of the four methods, the last is the result, and the only one that the check against measurements speaks of. The substrate only sets the lattice in the plane. Strain is positive under tension, against a lattice that in an alloy is interpolated linearly between calculated ones.", "barriers_from_the_first_layer_into_the_second_eV": {"r²SCAN": {"electrons": 0.609, "holes": -0.402}, "HSE06": {"electrons": 0.707, "holes": -0.428}, "dielectric-dependent hybrid": {"electrons": 0.619, "holes": -0.53}, "that hybrid with spin–orbit coupling": {"electrons": 0.644, "holes": -0.523}}, "calculated_alignment": "staggered (type II)", "layers": [{"material": "CaZr₀.₅Hf₀.₅O₃", "is_an_ordered_model_of_an_alloy": true, "strains_along_the_cell_vectors_in_the_plane_percent": [2.3, 2.3], "principal_strains_in_the_plane_percent": [2.3, 2.3], "strain_along_the_growth_percent": -1.27, "mean_bonds_A": {"Zr–O": 2.117, "Hf–O": 2.101}, "mean_B_O_B_angles_degrees": {"in the plane": 148.9, "across the plane": 143.4}, "electronic_permittivity_r2scan": 4.18, "share_of_exact_exchange": 0.239, "orbitals_of_the_edges_r2scan": {"valence": {"O 2p": 0.988}, "conduction": {"O 2p": 0.029, "Zr 4d": 0.587, "Hf 5d": 0.384}}, "gap_eV": {"r²SCAN": 4.544, "HSE06": 5.626, "dielectric-dependent hybrid": 6.272, "that hybrid with spin–orbit coupling": 6.24}, "structure_before_relaxing_A": {"symbols": ["O", "O", "O", "O", "O", "O", "O", "O", "O", "O", "O", "O", "Zr", "Hf", "Hf", "Zr", "Ca", "Ca", "Ca", "Ca"], "cell": [[5.786, 0.0, 0.0], [0.0, 5.786, 0.0], [0.0, 0.0, 7.890677]], "positions": [[1.30185, 1.59115, -0.197262], [4.19485, 1.30185, 0.197262], [1.59115, 4.48415, -0.197262], [4.48415, 4.19485, 0.197262], [0.289308, 0.0, 1.972669], [2.603692, 2.893, 1.972669], [1.30185, 1.59115, 4.1426], [4.19485, 1.30185, 3.748077], [1.59115, 4.48415, 4.1426], [4.48415, 4.19485, 3.748077], [-0.289308, 0.0, 5.918008], [3.182308, 2.893, 5.918008], [0.0, 0.0, 0.0], [2.893, 2.893, 0.0], [0.0, 0.0, 3.945339], [2.893, 2.893, 3.945339], [2.893, 0.0, 1.972669], [0.0, 2.893, 1.972669], [2.893, 0.0, 5.918008], [0.0, 2.893, 5.918008]]}, "structure_after_relaxing_A": {"symbols": ["O", "O", "O", "O", "O", "O", "O", "O", "O", "O", "O", "O", "Zr", "Hf", "Hf", "Zr", "Ca", "Ca", "Ca", "Ca"], "cell": [[5.786, 0.0, 0.0], [0.0, 5.786, 0.0], [-0.002679, 0.0, 7.897471]], "positions": [[1.18869, 1.715641, 7.468501], [4.068705, 1.187676, 0.430631], [1.714616, 4.598324, 7.46684], [4.594631, 4.070359, 0.42897], [0.611868, 0.226455, 1.981425], [2.279792, 3.119455, 1.96731], [1.174365, 1.705324, 4.379366], [4.083029, 1.177359, 3.519766], [1.700291, 4.608641, 4.377705], [4.608955, 4.080676, 3.518105], [5.171453, -0.226455, 5.916046], [3.503529, 2.666545, 5.930161], [-0.0, 0.0, -0.0], [2.893, 2.893, -0.0], [-0.00134, 0.0, 3.948735], [2.89166, 2.893, 3.948735], [2.95157, -0.254608, 1.972628], [-0.05991, 2.638392, 1.976107], [2.83175, 0.254608, 5.924843], [0.057231, 3.147608, 5.921364]]}}, {"material": "LaSc₀.₅In₀.₅O₃", "is_an_ordered_model_of_an_alloy": true, "strains_along_the_cell_vectors_in_the_plane_percent": [0.0, 0.0], "principal_strains_in_the_plane_percent": [0.0, 0.0], "strain_along_the_growth_percent": -0.08, "mean_bonds_A": {"In–O": 2.168, "Sc–O": 2.104}, "mean_B_O_B_angles_degrees": {"in the plane": 147.2, "across the plane": 144.9}, "electronic_permittivity_r2scan": 4.52, "share_of_exact_exchange": 0.221, "orbitals_of_the_edges_r2scan": {"valence": {"O 2p": 0.948, "In 4d": 0.014, "La 5p": 0.025, "La 5d": 0.007}, "conduction": {"O 2s": 0.029, "O 2p": 0.041, "In 5p": 0.042, "Sc 3d": 0.339, "La 5d": 0.276, "La 4f": 0.268}}, "gap_eV": {"r²SCAN": 4.751, "HSE06": 5.905, "dielectric-dependent hybrid": 6.361, "that hybrid with spin–orbit coupling": 6.361}, "structure_before_relaxing_A": {"symbols": ["O", "O", "O", "O", "O", "O", "O", "O", "O", "O", "O", "O", "In", "Sc", "Sc", "In", "La", "La", "La", "La"], "cell": [[5.786, 0.0, 0.0], [0.0, 5.786, 0.0], [0.0, 0.0, 8.182]], "positions": [[1.30185, 1.59115, -0.204566], [4.19485, 1.30185, 0.204566], [1.59115, 4.48415, -0.204566], [4.48415, 4.19485, 0.204566], [0.289277, 0.0, 2.0455], [2.603723, 2.893, 2.0455], [1.30185, 1.59115, 4.295566], [4.19485, 1.30185, 3.886434], [1.59115, 4.48415, 4.295566], [4.48415, 4.19485, 3.886434], [-0.289277, 0.0, 6.1365], [3.182277, 2.893, 6.1365], [0.0, 0.0, 0.0], [2.893, 2.893, 0.0], [0.0, 0.0, 4.091], [2.893, 2.893, 4.091], [2.893, 0.0, 2.0455], [0.0, 2.893, 2.0455], [2.893, 0.0, 6.1365], [0.0, 2.893, 6.1365]]}, "structure_after_relaxing_A": {"symbols": ["O", "O", "O", "O", "O", "O", "O", "O", "O", "O", "O", "O", "In", "Sc", "Sc", "In", "La", "La", "La", "La"], "cell": [[5.786, 0.0, 0.0], [0.0, 5.786, 0.0], [-0.00508, 0.0, 8.175417]], "positions": [[1.192541, 1.745081, 7.727434], [4.040841, 1.192529, 0.468672], [1.740079, 4.593471, 7.706745], [4.58838, 4.040919, 0.447983], [0.609466, 0.213451, 2.078834], [2.280994, 3.106451, 2.008875], [1.145301, 1.700471, 4.55638], [4.08808, 1.147919, 3.639725], [1.69284, 4.638081, 4.535691], [4.635619, 4.085529, 3.619037], [5.171454, -0.213451, 6.096583], [3.499926, 2.679549, 6.166542], [-0.0, -0.0, 0.0], [2.893, 2.893, 0.0], [-0.00254, -0.0, 4.087708], [2.89046, 2.893, 4.087708], [2.955692, -0.253078, 2.049441], [-0.065232, 2.639922, 2.038267], [2.825228, 0.253078, 6.125976], [0.060152, 3.146078, 6.137149]]}}], "superlattice": {"thicknesses_A": {"CaZr₀.₅Hf₀.₅O₃": 21.7, "LaSc₀.₅In₀.₅O₃": 26.6}, "atoms_held": [1, 3, 6, 8, 11, 14, 17, 20, 23, 26, 29, 31, 34, 36, 39, 42, 45, 48, 51, 53, 56, 59, 63, 66, 70, 73, 76, 79, 82, 85, 89, 92, 95, 98, 102, 105, 108, 111, 115, 118], "structure_before_relaxing_A": {"symbols": ["O", "O", "O", "O", "O", "O", "O", "O", "O", "O", "O", "O", "O", "O", "O", "O", "O", "O", "O", "O", "O", "O", "O", "O", "O", "O", "O", "O", "O", "O", "O", "O", "O", "Zr", "Zr", "Zr", "Hf", "Hf", "Hf", "Hf", "Hf", "Zr", "Zr", "Zr", "Ca", "Ca", "Ca", "Ca", "Ca", "Ca", "Ca", "Ca", "Ca", "Ca", "Ca", "O", "O", "O", "O", "O", "O", "O", "O", "O", "O", "O", "O", "O", "O", "O", "O", "O", "O", "O", "O", "O", "O", "O", "O", "O", "O", "O", "O", "O", "O", "O", "O", "O", "O", "O", "O", "O", "O", "O", "In", "In", "In", "Sc", "Sc", "Sc", "Sc", "Sc", "Sc", "Sc", "In", "In", "In", "La", "La", "La", "La", "La", "La", "La", "La", "La", "La", "La", "La", "La"], "cell": [[5.786, 0.0, 0.0], [0.0, 5.786, 0.0], [-0.023877, 0.0, 48.28815]], "positions": [[1.167492, 1.715641, 47.859181], [1.18869, 1.715641, 7.468501], [1.186011, 1.715641, 15.365972], [4.066026, 1.187676, 8.328102], [4.063347, 1.187676, 16.225573], [1.693418, 4.598324, 47.85752], [1.714616, 4.598324, 7.46684], [1.711937, 4.598324, 15.364311], [4.591952, 4.070359, 8.326441], [4.589273, 4.070359, 16.223912], [0.611868, 0.226455, 1.981425], [0.609189, 0.226455, 9.878896], [0.60651, 0.226455, 17.776367], [2.279792, 3.119455, 1.96731], [2.277113, 3.119455, 9.864781], [2.274434, 3.119455, 17.762252], [1.174365, 1.705324, 4.379366], [1.171686, 1.705324, 12.276837], [1.169007, 1.705324, 20.174308], [4.083029, 1.177359, 3.519766], [4.08035, 1.177359, 11.417237], [4.077671, 1.177359, 19.314708], [1.700291, 4.608641, 4.377705], [1.697612, 4.608641, 12.275176], [1.694933, 4.608641, 20.172647], [4.608955, 4.080676, 3.518105], [4.606276, 4.080676, 11.415576], [4.603597, 4.080676, 19.313047], [5.171453, 5.559545, 5.916046], [5.168774, 5.559545, 13.813517], [3.503529, 2.666545, 5.930161], [3.50085, 2.666545, 13.827632], [3.498171, 2.666545, 21.725103], [0.0, -0.0, 0.0], [-0.002679, -0.0, 7.897471], [-0.005358, -0.0, 15.794942], [2.890321, 2.893, 7.897471], [2.887642, 2.893, 15.794942], [-0.00134, -0.0, 3.948735], [-0.004019, -0.0, 11.846206], [-0.006698, -0.0, 19.743677], [2.89166, 2.893, 3.948735], [2.888981, 2.893, 11.846206], [2.886302, 2.893, 19.743677], [2.95157, 5.531392, 1.972628], [2.948891, 5.531392, 9.870099], [2.946212, 5.531392, 17.76757], [5.72609, 2.638392, 1.976107], [5.723411, 2.638392, 9.873578], [5.720732, 2.638392, 17.771049], [2.83175, 0.254608, 5.924843], [2.829071, 0.254608, 13.822314], [0.057231, 3.147608, 5.921364], [0.054552, 3.147608, 13.818835], [0.051873, 3.147608, 21.716306], [1.188984, 1.745081, 23.313917], [1.183904, 1.745081, 31.489334], [1.178824, 1.745081, 39.664751], [4.032204, 1.192529, 24.230572], [4.027124, 1.192529, 32.405989], [4.022044, 1.192529, 40.581406], [4.040841, 1.192529, 0.468672], [1.736522, 4.593471, 23.293228], [1.731442, 4.593471, 31.468645], [1.726362, 4.593471, 39.644062], [4.579743, 4.040919, 24.209883], [4.574663, 4.040919, 32.3853], [4.569583, 4.040919, 40.560717], [4.58838, 4.040919, 0.447983], [0.600829, 0.213451, 25.840734], [0.595749, 0.213451, 34.016151], [0.590669, 0.213451, 42.191568], [2.272357, 3.106451, 25.770775], [2.267277, 3.106451, 33.946192], [2.262197, 3.106451, 42.121609], [1.136664, 1.700471, 28.31828], [1.131584, 1.700471, 36.493697], [1.126504, 1.700471, 44.669114], [4.079443, 1.147919, 27.401625], [4.074363, 1.147919, 35.577042], [4.069283, 1.147919, 43.752459], [1.684203, 4.638081, 28.297591], [1.679123, 4.638081, 36.473008], [1.674043, 4.638081, 44.648425], [4.626982, 4.085529, 27.380937], [4.621902, 4.085529, 35.556354], [4.616822, 4.085529, 43.731771], [5.167897, 5.572549, 21.683066], [5.162817, 5.572549, 29.858483], [5.157737, 5.572549, 38.0339], [5.152657, 5.572549, 46.209317], [3.491289, 2.679549, 29.928442], [3.486209, 2.679549, 38.103859], [3.481129, 2.679549, 46.279276], [-0.008637, -0.0, 23.7619], [-0.013717, -0.0, 31.937317], [-0.018797, -0.0, 40.112734], [2.884363, 2.893, 23.7619], [2.879283, 2.893, 31.937317], [2.874203, 2.893, 40.112734], [2.893, 2.893, 0.0], [-0.011177, -0.0, 27.849608], [-0.016257, -0.0, 36.025025], [-0.021337, -0.0, 44.200442], [2.881823, 2.893, 27.849608], [2.876743, 2.893, 36.025025], [2.871663, 2.893, 44.200442], [2.947055, 5.532922, 25.811341], [2.941975, 5.532922, 33.986758], [2.936895, 5.532922, 42.162175], [5.712131, 2.639922, 25.800167], [5.707051, 2.639922, 33.975584], [5.701971, 2.639922, 42.151001], [2.821671, 0.253078, 21.712459], [2.816591, 0.253078, 29.887876], [2.811511, 0.253078, 38.063293], [2.806431, 0.253078, 46.23871], [0.051515, 3.146078, 29.899049], [0.046435, 3.146078, 38.074466], [0.041355, 3.146078, 46.249883]]}, "structure_after_relaxing_A": {"symbols": ["O", "O", "O", "O", "O", "O", "O", "O", "O", "O", "O", "O", "O", "O", "O", "O", "O", "O", "O", "O", "O", "O", "O", "O", "O", "O", "O", "O", "O", "O", "O", "O", "O", "Zr", "Zr", "Zr", "Hf", "Hf", "Hf", "Hf", "Hf", "Zr", "Zr", "Zr", "Ca", "Ca", "Ca", "Ca", "Ca", "Ca", "Ca", "Ca", "Ca", "Ca", "Ca", "O", "O", "O", "O", "O", "O", "O", "O", "O", "O", "O", "O", "O", "O", "O", "O", "O", "O", "O", "O", "O", "O", "O", "O", "O", "O", "O", "O", "O", "O", "O", "O", "O", "O", "O", "O", "O", "O", "O", "In", "In", "In", "Sc", "Sc", "Sc", "Sc", "Sc", "Sc", "Sc", "In", "In", "In", "La", "La", "La", "La", "La", "La", "La", "La", "La", "La", "La", "La", "La"], "cell": [[5.786, 0.0, 0.0], [0.0, 5.786, 0.0], [-0.023877, 0.0, 48.28815]], "positions": [[1.180977, 1.643857, 47.794698], [1.18869, 1.715641, 7.468501], [1.184897, 1.719533, 15.362814], [4.066026, 1.187676, 8.328102], [4.066753, 1.19231, 16.230866], [1.647954, 4.560329, 47.792053], [1.714616, 4.598324, 7.46684], [1.71497, 4.603657, 15.371287], [4.591952, 4.070359, 8.326441], [4.589743, 4.073614, 16.217335], [0.618654, 0.2382, 1.978942], [0.609189, 0.226455, 9.878896], [0.611422, 0.24198, 17.773866], [2.280083, 3.143515, 1.974264], [2.277113, 3.119455, 9.864781], [2.26656, 3.112582, 17.760549], [1.166583, 1.715625, 4.372767], [1.171686, 1.705324, 12.276837], [1.192053, 1.68352, 20.216642], [4.08233, 1.179373, 3.506156], [4.08035, 1.177359, 11.417237], [4.072333, 1.169744, 19.33421], [1.699698, 4.621013, 4.376879], [1.697612, 4.608641, 12.275176], [1.702163, 4.613633, 20.153845], [4.614771, 4.088617, 3.510465], [4.606276, 4.080676, 11.415576], [4.582189, 4.101741, 19.2671], [5.169828, 5.565466, 5.915478], [5.168774, 5.559545, 13.813517], [3.500395, 2.668613, 5.929182], [3.50085, 2.666545, 13.827632], [3.495229, 2.711504, 21.723662], [-0.025392, -0.026247, 0.034134], [-0.002679, 0.0, 7.897471], [-0.004199, 0.002957, 15.79184], [2.890321, 2.893, 7.897471], [2.887491, 2.892779, 15.795191], [-0.004361, 0.005732, 3.953203], [-0.004019, 0.0, 11.846206], [-0.014325, -0.005263, 19.735569], [2.88769, 2.895914, 3.927827], [2.888981, 2.893, 11.846206], [2.901556, 2.900659, 19.750208], [2.939883, 5.514582, 1.974894], [2.948891, 5.531392, 9.870099], [2.945202, 5.526062, 17.757975], [5.753225, 2.653756, 1.989729], [5.723411, 2.638392, 9.873578], [5.725366, 2.646298, 17.752978], [2.829187, 0.260479, 5.922305], [2.829071, 0.254608, 13.822314], [0.054001, 3.148673, 5.919516], [0.054552, 3.147608, 13.818835], [0.054603, 3.145731, 21.86423], [1.189209, 1.743962, 23.325133], [1.183904, 1.745081, 31.489334], [1.177333, 1.744998, 39.670884], [3.999121, 1.159522, 24.177766], [4.027124, 1.192529, 32.405989], [4.022735, 1.19066, 40.589547], [4.04286, 1.091683, 0.352952], [1.758882, 4.611954, 23.361449], [1.731442, 4.593471, 31.468645], [1.728035, 4.593286, 39.648286], [4.574512, 4.041619, 24.22318], [4.574663, 4.040919, 32.3853], [4.570211, 4.038918, 40.569037], [4.66922, 4.007048, 0.366625], [0.592459, 0.215769, 25.848684], [0.595749, 0.213451, 34.016151], [0.587936, 0.205247, 42.195959], [2.281259, 3.093066, 25.777504], [2.267277, 3.106451, 33.946192], [2.265398, 3.102322, 42.126031], [1.144481, 1.695007, 28.326674], [1.131584, 1.700471, 36.493697], [1.130735, 1.683997, 44.660141], [4.082999, 1.145229, 27.399297], [4.074363, 1.147919, 35.577042], [4.070824, 1.135917, 43.770682], [1.690224, 4.636219, 28.293829], [1.679123, 4.638081, 36.473008], [1.670011, 4.627798, 44.648452], [4.636196, 4.077948, 27.386156], [4.621902, 4.085529, 35.556354], [4.622229, 4.074684, 43.752161], [5.193658, 5.529464, 21.691687], [5.163475, 5.571647, 29.860383], [5.157737, 5.572549, 38.0339], [5.190177, 5.593436, 46.25327], [3.4944, 2.677839, 29.931959], [3.486209, 2.679549, 38.103859], [3.466073, 2.686881, 46.28223], [-0.002989, -0.005519, 23.772089], [-0.013717, 0.0, 31.937317], [-0.019397, -0.002462, 40.113936], [2.870955, 2.895803, 23.7642], [2.879283, 2.893, 31.937317], [2.875125, 2.891735, 40.11491], [2.910716, 2.874934, 0.031041], [-0.010794, 0.000183, 27.851263], [-0.016257, 0.0, 36.025025], [-0.014869, -0.013941, 44.202575], [2.888728, 2.888024, 27.853484], [2.876743, 2.893, 36.025025], [2.870659, 2.886467, 44.206575], [2.943862, 5.521638, 25.818385], [2.941975, 5.532922, 33.986758], [2.936775, 5.52989, 42.169253], [5.720817, 2.642733, 25.787404], [5.707051, 2.639922, 33.975584], [5.70462, 2.634048, 42.156111], [2.827667, 0.254517, 21.849363], [2.816342, 0.251994, 29.887479], [2.811511, 0.253078, 38.063293], [2.804447, 0.248197, 46.248949], [0.053521, 3.14542, 29.894775], [0.046435, 3.146078, 38.074466], [0.035954, 3.10755, 46.248189]]}}, "run_times": ["r²SCAN relaxation of a strained layer in the DFT code, 4 runs (20 atoms): 63 to 184 s each on 16 vCPUs (AMD EPYC, Intel Xeon).", "r²SCAN bands and permittivity of a strained layer in the DFT code, 2 runs (20 atoms): 82 to 136 s each on 16 vCPUs (AMD EPYC).", "r²SCAN, HSE06, dielectric-dependent hybrid and spin–orbit levels of a strained layer in the DFT code, 2 runs (20 atoms): 217 to 232 s each on 16 vCPUs (AMD EPYC).", "r²SCAN relaxation of the superlattice (120 atoms): 363 s on 16 vCPUs (AMD EPYC)."]}